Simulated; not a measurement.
{"formula": "C12H19Cl3O3Si2", "space_group": "P-1", "property": "orbital make-up of the electronic states", "method": {"name": "r²SCAN+rVV10, with Löwdin's projections of the states", "program": "our DFT code", "known_error": "In our tests on 61 crystals, our DFT code and VASP agreed within 0.05 eV on a centre and 1 point on a share nine times in ten, but another choice of orbitals often changes a share by 10 to 60% of itself, and typically moves a centre by 0.1 eV, or by 0.3 for an early metal's d and 0.7 for a metal's p."}, "notes": ["Our DFT code projects the states on free atoms' orbitals, made orthogonal by Löwdin's method, and our own script averages over energy, so counts and shares are approximate.", "A shell's centre is the mean energy of the middle 80% of its filled states, over all its element's atoms, and its marks are the means around their 10% and 90% points. Its count includes its share of the bonds, so a formally empty shell has one too.", "What a shell has below the lowest energy that is counted, as in the 2s bands of N, O and F, is left out, so its count can be short.", "Energies are from the valence-band top, and states are counted down to −12 eV. A shell may have gaps between its marks, so its centre is a mean and needn't be a level. Weight in a distant band can pull a mark far out, and the centre too.", "The shares of the highest filled and the lowest empty state are means over any states that are degenerate with them. Those within 0.3 eV can differ, since a flatter band nearby can outweigh that state.", "The rest of the states lies in shells that aren't named, such as most elements' outer s, or in no orbital, as between the atoms.", "The remaining notes are on the crystal's structure and ground state.", "In a crystal of molecules, the gap in r²SCAN+rVV10 was typically 35 to 45% narrower than by G₀W₀ in our tests."], "structure": {"cell": {"a": 7.905, "b": 8.637, "c": 12.721, "alpha": 104.66, "beta": 100.3, "gamma": 97.95}, "sites": [["H", "2i", -0.0118, 0.413, 0.077], ["H", "2i", 0.0367, 0.8834, 0.4224], ["H", "2i", 0.1014, 0.135, 0.7426], ["H", "2i", 0.1065, 0.2641, 0.0223], ["H", "2i", 0.1951, 0.3115, 0.7091], ["H", "2i", 0.2133, 0.3126, 0.8512], ["H", "2i", 0.1847, 0.429, 0.5371], ["H", "2i", 0.2228, 0.2268, 0.4901], ["H", "2i", 0.2553, 0.7118, 0.081], ["H", "2i", 0.3123, 0.5482, -0.0126], ["H", "2i", 0.3193, 0.3857, 0.4397], ["H", "2i", 0.3846, 0.1133, 0.756], ["H", "2i", 0.3929, 0.5612, 0.8095], ["H", "2i", 0.4256, 0.9115, 0.726], ["H", "2i", 0.4749, 0.686, 0.0957], ["H", "2i", 0.4549, 0.269, 0.0971], ["H", "2i", 0.4785, 0.3078, 0.243], ["H", "2i", 0.46, 0.1833, 0.4257], ["H", "2i", 0.4612, 0.9393, 0.326], ["Si", "2i", -0.0066, 0.2084, 0.1722], ["Si", "2i", 0.3039, 0.4912, 0.1698], ["C", "2i", 0.0876, 0.3438, 0.0999], ["C", "2i", 0.1292, 0.2681, 0.7678], ["C", "2i", 0.1461, 0.8217, 0.416], ["C", "2i", 0.1551, 0.7082, 0.3189], ["C", "2i", 0.2803, 0.3566, 0.5117], ["C", "2i", 0.2867, 0.8604, 0.5077], ["C", "2i", 0.2976, 0.6281, 0.3089], ["C", "2i", 0.3391, 0.6209, 0.0746], ["C", "2i", 0.4154, 0.0165, 0.6937], ["C", "2i", 0.4311, 0.7851, 0.5035], ["C", "2i", 0.4348, 0.6718, 0.4042], ["C", "2i", 0.477, 0.365, 0.1757], ["O", "2i", 0.0259, 0.6685, 0.2245], ["O", "2i", 0.274, 0.9765, 0.5986], ["O", "2i", 0.4247, 0.4011, 0.6054], ["Cl", "2i", 0.0808, 0.6711, 0.6886], ["Cl", "2i", 0.1652, 0.0688, 0.2209], ["Cl", "2i", 0.2268, 0.953, 0.9286]], "relaxed_in": "r²SCAN+rVV10", "starting_structure": "a measured one from the Crystallography Open Database"}, "values": {"filled_shells": {"H 1s": {"electrons_per_atom": 0.6, "centre_eV": -5.15, "lower_mark_eV": -8.0, "upper_mark_eV": -2.9}, "Si 3p": {"electrons_per_atom": 1.4, "centre_eV": -4.22, "lower_mark_eV": -6.4, "upper_mark_eV": -2.2}, "C 2p": {"electrons_per_atom": 3.0, "centre_eV": -4.93, "lower_mark_eV": -8.3, "upper_mark_eV": -1.5}, "O 2p": {"electrons_per_atom": 4.1, "centre_eV": -4.68, "lower_mark_eV": -8.2, "upper_mark_eV": -1.1}, "Cl 3p": {"electrons_per_atom": 5.3, "centre_eV": -3.88, "lower_mark_eV": -6.5, "upper_mark_eV": -2.7}}, "shares_within_0.3_eV_of_the_valence_band_top_percent": {"C 2p": 70, "O 2p": 25, "H 1s": 3, "the rest": 2}, "shares_within_0.3_eV_of_the_conduction_band_bottom_percent": {"C 2p": 55, "Si 3p": 8, "Cl 3p": 6, "O 2p": 5, "H 1s": 4, "the rest": 21}, "shares_of_the_highest_filled_state_percent": {"C 2p": 68, "O 2p": 26, "H 1s": 4, "the rest": 2}, "shares_of_the_lowest_empty_state_percent": {"C 2p": 63, "Si 3p": 9, "O 2p": 6, "H 1s": 5, "Cl 3p": 2, "the rest": 15}}, "ground_state": {"method": "r²SCAN+rVV10", "program": "our DFT code", "energy_above_hull_meV_per_atom": 258, "magnetic_order": "none"}, "notes_on_the_results": {"notes": ["The remaining notes are on the crystal's structure and ground state.", "Its volume ends 7% smaller than in the measured structure from which it began. The calculation leaves out thermal and zero-point expansion."]}, "run_times": {"this_property": ["Our DFT code, r²SCAN+rVV10 single point with density of states (78 atoms, 36 k-points, 280-point k-mesh for the density of states): 3.5 min on 16 vCPUs (AMD EPYC)."]}}